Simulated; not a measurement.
{"formula": "InAl2P3", "space_group": "Cc", "property": "point defect", "of": {"defect": "Mg on In's site"}, "method": {"name": "r²SCAN supercell at one k-point, searched from several starting structures in PBEsol, corrected for its size, and set against HSE06's band edges", "program": "VASP 6.6.1, with our DFT code for the band edges and the permittivity, and pydefect 0.10.1 for the correction", "known_error": "Twenty-four acceptors' levels were 0.26 eV from measured ones on average, and mostly too deep; formation energies were 0.5 eV off for Schottky and Frenkel pairs, nearly all in halides, and a like calculation of neutral oxygen vacancies was 0.8 eV off."}, "notes": ["Charges from +1 to −1 were calculated, in a supercell of 48 atoms whose images lie 10.5 Å apart. There, at one mean-value k-point, away from Γ, VASP relaxed ten defect structures with PBEsol, and then, with r²SCAN, the best at each charge that the defect held. A relaxation stops, often at its first step in the second functional, once it is predicted to gain under 4 meV more in the first or 8 meV in the second, and that gain is counted. One that runs out of steps may have up to 50 meV left. The size correction (after Kumagai and Oba) uses a static permittivity of 10.4 to 10.5 by axis.", "Only the nearest neighbours are listed, so longer bonds may be left out.", "The remaining notes are on the crystal's structure and ground state.", "The gap in r²SCAN is typically 20 to 30% too narrow, by our tests."], "values": {"host_band_gap_eV": 2.32, "stable_charges": [0, -1], "transition_levels": [{"charges": "0/-1", "above_valence_band_eV": 0.07, "below_conduction_band_eV": 2.25, "kind": "shallow acceptor"}], "formation_energy_with_fermi_level_at_valence_band_top_eV": {"+1": 2.14, "0": 1.59, "-1": 1.65}, "formation_energy_with_fermi_level_in_mid_gap_eV": 0.49, "growth_for_these_energies": {"favours_the_defect": "most", "chemical_potentials_from_elements_at_0_K_eV": {"Mg": -1.25, "In": -0.57}, "in_equilibrium_with": ["solid InP from the Materials Project", "solid Mg₃P₂ from the Materials Project", "solid MgP₄ from the Materials Project"]}}, "structure": {"cell": {"a": 6.87, "b": 11.917, "c": 6.865, "beta": 109.34}, "sites": [["In", "4a", 0, 0.0863, 0], ["Al", "4a", 0.0002, 0.4172, 1], ["Al", "4a", 0.0007, 0.2535, 0.5006], ["P", "4a", 0.1067, 0.4179, 0.3672], ["P", "4a", 0.1331, 0.2609, 0.869], ["P", "4a", 0.137, 0.093, 0.3906]], "relaxed_in": "r²SCAN", "starting_structure": "a calculated one from the Alexandria database"}, "ground_state": {"method": "r²SCAN", "program": "our DFT code", "energy_above_hull_meV_per_atom": 3, "magnetic_order": "none"}, "notes_on_the_results": {"notes": ["Aligned by the mean electrostatic potential, HSE06's valence-band top lies 0.29 eV below r²SCAN's, and its conduction-band bottom 0.06 eV above r²SCAN's, whose gap is 1.96 eV with the supercell's settings. Unless it is said below, a deep level stays put while those edges move, so its depth changes by that edge's shift.", "The level (0/−1) is shallow: no deeper state of its hole was found by a search that began in PBEsol, and a hydrogen-like model with a calculated band mass of 0.53 free-electron masses binds it by roughly 0.065 eV. No positive state was found to be stable in the gap (though the crossing (+1/−1) lies only 0.25 eV inside the valence band).", "At a charge of −1, it has 4 P at 2.50 Å, where In had 4 P at 2.55 Å.", "At a charge of +1 it or the atoms near it can rearrange, but the best such structure that was found misses being stable by 0.56 eV where it comes nearest: it has 4 P at 2.42 to 2.65 Å, where In had 4 P at 2.55 Å, and lies 0.5 Å off the site, and one P atom has moved 1.1 Å off its site, and two P have formed a bond of 2.41 Å.", "These energies put the crystal 3 meV per atom above its competing phases of other formulas, which is within the functional's error, so it is taken as level with them, which narrows the chemical potentials' range or fixes them.", "With the Fermi level less than 0.67 eV below the conduction-band bottom its energy is below zero, so it would form until it had pushed the Fermi level back."]}, "run_times": {"this_property": ["Our DFT code, r²SCAN single point (12 atoms, 36 k-points): 9 s on 4 vCPUs (Intel Xeon 6975P-C).", "Our DFT code, HSE06 single point (12 atoms, 36 k-points): 42 s on 16 vCPUs (AMD EPYC).", "Our DFT code, r²SCAN single point with band energies (12 atoms, 80 k-points, bands at 4 k-points): 13 s on 4 vCPUs (Intel Xeon Platinum 8375C).", "Our DFT code, r²SCAN DFPT Γ-point phonons, permittivity and Born charges with their ground state (12 atoms, 4×4×4 k-mesh, 6×6×6 k-mesh for the density and further k-points of its own for the field's response): 7 s on one H100 GPU.", "pydefect, finite-size charge corrections, 9 runs: 2 s each on 4 vCPUs, summing to 18 s.", "Its runs, timed or not, include those on the perfect crystal, and any on an element, but not those behind its hull of competing phases."]}}